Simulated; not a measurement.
{"formula": "Zr2B", "space_group": "C2/m", "property": "relaxed structure and formation energy", "method": {"name": "r²SCAN", "program": "dft", "known_error": "On alloys and other crystals with few anions or none in our tests, it missed measured formation enthalpies by 0.05 eV per atom and volumes by 1.5% on average. Its competing phases and elements may have used any of our builds. Put on one zero, their energies agreed within 0.13 meV per atom in nine of ten, but about one magnetic run in fifty ended in another state."}, "notes": ["A learned potential took the relaxation's first steps, and DFT finished it. No distortion of lower symmetry was looked for, except any that an order of spins or orbitals brings, so the crystal may be unstable against one.", "The hull is built from a list of measured and predicted phases of these elements, in the same method. Most of those were relaxed by a learned potential and then loosely by DFT, which in a few left the potential's cell as it was.", "In our tests the cohesive energies of 22 transition metals missed by 0.4 eV per atom on average, and a compound carries its elements' errors in proportion.", "The states at the Fermi level are averaged over about 0.1 eV.", "A label such as Zr1 counts that element's sites, in the structure's order."], "caution": "Some of these results are doubtful; see the notes after them.", "values": {"formation_energy_eV_per_atom": -0.443, "energy_above_hull_meV_per_atom": 88, "cohesive_energy_eV_per_atom": 6.3, "band_gap_eV": 0.0, "states_at_fermi_level_per_eV_per_atom": 0.4, "unenhanced_sommerfeld_coefficient_mJ_per_K2_per_mol_of_atoms": 0.93, "density_g_per_cm3": 6.26, "volume_Å3_per_atom": 17.09, "magnetic_order": "none", "dimensions_of_bonding": 3, "is_polar": false, "nearest_neighbours_Å": {"B–B": 1.77, "Zr–B": 2.49}, "neighbours": {"Zr1": "4 B (2 at 2.49 and 2 at 2.55 Å) and 11 Zr at 3.11 to 3.44 Å", "Zr2": "3 B (2 at 2.53 and 1 at 2.80 Å) and 11 Zr at 3.01 to 3.44 Å", "B": "1 B at 1.77 Å and 7 Zr at 2.49 to 2.80 Å"}, "lowest_mixture_of_other_formulas": [{"formula": "ZrB2", "space_group": "P6/mmm", "share_of_atoms": 0.5, "formation_energy_eV_per_atom": -1.063, "structure_is_from": "the Materials Project"}, {"formula": "Zr", "share_of_atoms": 0.5}], "energy_above_that_mixture_meV_per_atom": 88}, "structure": {"cell": {"a": 10.506, "b": 3.442, "c": 7.431, "beta": 130.24}, "sites": [["Zr", "4i", 0.077, 0, 0.3705], ["Zr", "4i", 0.3217, 0, 0.9183], ["B", "4i", 0.4002, 0, 0.3575]], "relaxed_in": "r²SCAN", "before_relaxation": {"source": "a calculated one from the Alexandria database", "space_group": "C2/m", "cell": {"a": 10.641, "b": 3.434, "c": 7.444, "beta": 130.59}, "sites": [["Zr", "4i", 0.0769, 0, 0.3711], ["Zr", "4i", 0.3219, 0, 0.9181], ["B", "4i", 0.402, 0, 0.3562]]}}, "notes_on_the_results": {"notes": ["The formation energy is relative to ω-Zr (lower in r²SCAN than its usual form) and α-rhombohedral B.", "Another structure of this formula, one from Alexandria in space group R-3m, lies 57 meV per atom below the crystal. That structure has a formation energy of −0.500 eV per atom and 17.0 Å³ per atom, and is listed with 6 atoms in its primitive cell. On its own mesh of k-points, that structure's gap is zero in r²SCAN.", "No lower state came from starting with parallel spins."]}, "run_times": {"relaxation_and_ground_state": ["The learned potential PET-MAD, first guess at the structure, which DFT may not use (6 atoms): 15 s on 4 vCPUs (AMD EPYC).", "r²SCAN single point, 5 runs (6 atoms): from 5 s (108 k-points, spin-polarised) to 10 s (882 k-points) on 4 vCPUs (AMD EPYC), summing to 35 s.", "r²SCAN relaxation (6 atoms, 375 k-points, 7 steps): 8 s on 16 vCPUs (AMD EPYC).", "r²SCAN single point with band energies (6 atoms, 450 k-points, bands at 546 k-points): 7 s on 16 vCPUs (AMD EPYC).", "Together these used 7.3 vCPU-minutes."]}}